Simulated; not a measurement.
{"formula": "C12H10MgO5S", "space_group": "C2/c", "property": "point defect", "of": {"defect": "Mg vacancy"}, "method": {"name": "r²SCAN+rVV10 supercell at one k-point, searched from several starting structures in PBEsol, corrected for its size, and set against HSE06's band edges", "program": "VASP 6.6.1, with our DFT code for the band edges and the permittivity, and pydefect 0.10.1 for the correction"}, "notes": ["Charges from +2 to −2 were calculated, in a supercell of 116 atoms whose images lie 11.4 Å apart. There, at one mean-value k-point, away from Γ, VASP relaxed 16 defect structures with PBEsol, and then, with r²SCAN+rVV10, the best at each charge that the defect held. A relaxation stops, often at its first step in the second functional, once it is predicted to gain under 4 meV more in the first or 8 meV in the second, and that gain is counted. One that runs out of steps may have up to 50 meV left. The size correction (after Kumagai and Oba) uses a static permittivity of 3.4 to 4.6 by axis.", "Two or more of the vacancy's holes can bond the anions around it in many ways, and the search began from few of those. In our tests on cations' vacancies a wider one lowered some states by over 1 eV, and changed the stable charges of 25 of 38, mostly by adding a positive one low in the gap. So at the charges that hold that many holes the energy may be too high, and a stable charge or a level may be missing or wrong.", "The remaining notes are on the crystal's structure and ground state.", "The gap in r²SCAN+rVV10 is typically 20 to 30% too narrow, by our tests."], "caution": "Some of these results are doubtful; see the notes after them.", "values": {"host_band_gap_eV": 4.18, "stable_charges": [0, -1, -2], "further_charges_may_be_stable": true, "transition_levels": [{"charges": "0/-1", "above_valence_band_eV": null, "below_conduction_band_eV": null}, {"charges": "-1/-2", "above_valence_band_eV": null, "below_conduction_band_eV": null}], "formation_energy_with_fermi_level_at_valence_band_top_eV": {"0": null, "-1": null, "-2": 7.56}, "formation_energy_with_fermi_level_in_mid_gap_eV": 3.38, "growth_for_these_energies": {"chemical_potentials_from_elements_at_0_K_eV": {"Mg": -3.78}, "in_equilibrium_with": ["the phases into which the crystal would decompose, in its place", "elemental C", "solid CH₄ from the Materials Project", "solid H₂O from the Materials Project", "solid Mg(OH)₂ from the Materials Project"]}, "unpaired_electrons": {"0": 2, "-1": 1, "-2": 0}}, "structure": {"cell": {"a": 12.557, "b": 18.567, "c": 5.943, "beta": 113.77}, "sites": [["Mg", "4e", 0, 0.0246, 0.25], ["H", "8f", 0.0173, 0.1642, 0.1398], ["H", "8f", 0.0685, 0.3651, 0.4327], ["H", "8f", 0.1364, 0.1075, 0.7157], ["H", "8f", 0.1946, 0.3123, 0.1996], ["H", "8f", 0.2361, 0.4464, 0.5176], ["C", "8f", 0.1206, 0.335, 0.8118], ["C", "8f", 0.1325, 0.3721, 0.6192], ["C", "8f", 0.1893, 0.0739, 0.0919], ["C", "8f", 0.2024, 0.1124, 0.9011], ["C", "8f", 0.2033, 0.3427, 0.0522], ["C", "8f", 0.2264, 0.4174, 0.6665], ["O", "4e", 0, 0.1319, 0.25], ["O", "8f", 0.0213, 0.2396, 0.9747], ["O", "8f", 0.0985, 0.0308, 0.0469], ["S", "4e", 0, 0.721, 0.25]], "relaxed_in": "r²SCAN+rVV10", "starting_structure": "a measured one from the Crystallography Open Database"}, "ground_state": {"method": "r²SCAN+rVV10", "program": "our DFT code", "energy_above_hull_meV_per_atom": 212, "magnetic_order": "none"}, "notes_on_the_results": {"notes": ["Aligned by the mean electrostatic potential, HSE06's valence-band top lies 0.39 eV below r²SCAN+rVV10's, and its conduction-band bottom 0.34 eV above r²SCAN+rVV10's, whose gap is 3.45 eV with the supercell's settings. Unless it is said below, a deep level stays put while those edges move, so its depth changes by that edge's shift.", "At a charge of 0 and −1 the hole has a wide orbital made of the band's own states, so that hole's energy is counted from the valence-band top, and moves with it from r²SCAN to HSE06. It isn't clear whether one of its orbitals shifts with a band edge from r²SCAN to HSE06, which leaves its level (−1/−2) unsettled.", "At a charge of 0, with two unpaired electrons, its 5 nearest O (at first 1.99 to 2.05 Å away) move by up to 0.3 Å outwards and 0.1 Å inwards. At a charge of −1, with one unpaired electron and 56% of the atoms' spin on three O and five C, its 5 nearest O (at first 1.99 to 2.05 Å away) move about 0.25 Å outwards. At a charge of −2, its 5 nearest O (at first 1.99 to 2.05 Å away) move by up to 0.3 Å outwards and 0.2 Å inwards.", "By these energies the crystal can't form from H₂ and O₂ at 1000 K and 1 bar (−0.71 eV for H and −1.10 eV for O), so, of the growths that its competing phases allow, the one that needs the least of those gases is taken, whether or not it is the best. These energies put the crystal 212 meV per atom above its competing phases of other formulas, so it is taken as level with them, which narrows the chemical potentials' range or fixes them.", "At a charge of −1 the defect can capture an electron from the conduction-band bottom, which frees 2.52 eV. Its luminescence isn't settled, since its level (−1/−2) turns on whether one of its orbitals moves with a band edge, which is in doubt, so these numbers are only for information. The atoms then move, by 3.5 amu^½ Å in mass-weighted distance, and give 0.24 eV to phonons, so the emission peaks at 2.28 eV. Of that relaxation, 0.17 eV is the correction for the cell's size, mostly for the ions' polarisation beyond it. The motion and its forces are only those within the cell. They relax too little within the cell for the phonons' energy to be told from noise, but by a classical estimate the band is 0.26 eV wide at half its height at 300 K. As it came, that energy is 115 meV, for a Huang–Rhys factor of 2.1, which is only for information. The two states' parabolas cross 5.5 eV up, which is the classical barrier to capture without light. Any error in HSE06's gap passes into these energies.", "These further numbers aren't settled. A state at a charge of +1 isn't counted, since a carrier is too loosely held for this method to be trusted on its energy. If it is counted, then by r²SCAN+rVV10's own states, at +1, 0, −1 and −2, (+1/0) lies 0.05 eV above the valence-band top. A carrier in a wide orbital is counted from its band edge there, and moves with it from r²SCAN to HSE06. The energy of so spread a hole depends on the cell. At its one k-point, the perfect crystal's highest filled level lies 0.05 eV below the valence-band top.", "These numbers aren't settled, and are only for information. With the Fermi level at the valence-band top, the formation energy came out at 5.13 eV at a charge of 0 and 5.90 eV at −1. Counted from the valence-band top, the runs put the level (0/−1) at 0.77 eV and the level (−1/−2) at 1.66 eV.", "With the Fermi level less than 0.40 eV below the conduction-band bottom its energy is below zero, so it would form until it had pushed the Fermi level back. No growth is in equilibrium with so unstable a crystal. Its own atoms' chemical potentials are on average 0.21 eV higher than those that are used, and one element's may be many times that, which would shift the formation energies, but not the levels.", "The size correction reaches 1.9 eV, so the energy at a charge of −2 is less sure. Each charge's spin was chosen at a k-point that splits degenerate levels, and in PBEsol unless another came close there, so a higher one may be the true one. HSE06 often makes so wide a gap too narrow, by a few tenths of an eV or, in the widest, by over 2 eV, so levels may lie further from one edge or both than is given, and one just inside the true gap may be missed. The edges' error also passes into the formation energies of charged states, and of those with a shallow or localised carrier."], "on_the_method": {"known_error": "This sort of defect wasn't checked systematically, but donors' levels deeper than 0.1 eV were 0.4 eV from measured ones on average, and anion vacancies' 0.6 eV; formation energies were 0.5 eV off for Schottky and Frenkel pairs, nearly all in halides, and a like calculation of neutral oxygen vacancies was 0.8 eV off."}}, "run_times": {"this_property": ["Our DFT code, r²SCAN single point, 2 runs (58 atoms): 7 s (16 k-points) and 17 s (72 k-points) on 16 vCPUs (AMD EPYC).", "Our DFT code, r²SCAN single point with band energies, 3 runs (58 atoms, 16 k-points): from 14 s (bands at 25 k-points) to 50 s (bands at 64 k-points) on 16 vCPUs, summing to 91 s.", "Our DFT code, HSE06 single point with band energies (58 atoms, 10 k-points, bands at 6 k-points): 4.1 min on 16 vCPUs (AMD EPYC).", "Our DFT code, r²SCAN single point with band energies (58 atoms, 45 k-points, bands at 4 k-points): 13 s on 16 vCPUs (AMD EPYC).", "Our DFT code, r²SCAN DFPT Γ-point phonons, permittivity and Born charges with their ground state (58 atoms, 16 k-points, further k-points of its own for the field's response): 2.2 min on 16 vCPUs (AMD EPYC).", "pydefect, finite-size charge corrections, 17 runs: 2 to 4 s each on 4 vCPUs, summing to 47 s.", "Its runs, timed or not, include those on the perfect crystal, and any on an element, but not those behind its hull of competing phases."]}}